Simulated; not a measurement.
{"material": "amorphous Si₇₁La₂₀B₉ oxynitride with 11% N", "family": "silicate glasses and oxynitrides", "design": {"base": "Si", "second": "La", "second_percent": 20, "third": "B", "third_percent": 9, "fourth": null, "fourth_percent": 0, "nitrogen": 11}, "nominal_atomic_percent": {"B": 3.26, "La": 7.25, "N": 7.01, "O": 56.73, "Si": 25.74}, "method": "One cell of this glass, which learned potentials quenched from the melt and DFT then relaxed. One cell's values scatter about the glass's. Springs kept the hot anions from pairing. So fast a quench leaves more disorder than a real glass has, and the composition may really crystallise or unmix. VASP then calculated the cells in r²SCAN+rVV10 at one k-point, without spin. A cell counts as relaxed if no force is over 0.15 eV/Å. A learned potential proposes how the ions follow a strain or a field, and directions in which it slides are pinned. That can leave one cell's modulus a fifth too high. The moduli are Voigt's averages, an upper bound. Neighbours are counted within 1.32 times the cation's usual distance to its three nearest anions, and their means are over the cations. The mean bond length averages each kind of bond's median. The formation energy is from the elements' crystals and molecules, whose runs had their own cutoff and k-meshes, with no correction. The electrons' responses are plain r²SCAN's. The spectrum is of independent electrons on a finer mesh, with the empty bands raised by HSE06's shift. Tauc's line is fitted where α is 30,000 to 200,000 per cm, and no gap is given where it ends well below the cells' lowest transitions. The index is at 633 nm, from ε∞ in a finite field, with that spectrum's dispersion.", "check_against_measurements": {"summary": "Against measurements on dense films and bulk glasses of oxides and oxynitrides, this method's mean error, and its root-mean-square error in a change, were: density 1% low and 5% (45 cases); Young's modulus 18% low and 21% (29 cases); index 1% high and 3% (34 cases); dielectric constant κ 3% low and 37% (76 cases); Tauc gap 13% low and 23% (31 cases, and 1 with no value). Over amorphous materials of all sorts, they were 1% high and 2% for 50 bond lengths, and 1% high and 13% for 53 coordination numbers. No formation energy or thermal conductivity was compared.", "properties": {"density": {"bar": "met", "least_change_taken_as_resolved": "12%"}, "Young's modulus": {"bar": "missed, with an error in a change of 21% (23% among films), against a bar of 11% and 64% for predicting no change", "least_change_taken_as_resolved": "26%"}, "refractive index": {"bar": "missed, with an error in a change of 4.1% among films, against a bar of 3.5% and 19% for predicting no change", "least_change_taken_as_resolved": "7%"}, "dielectric constant κ": {"bar": "missed, with an error in a change of 37% (45% among films), against a bar of 15% and 90% for predicting no change", "least_change_taken_as_resolved": "57%"}, "Tauc gap": {"bar": "missed, with an error in a change of 23%, against a bar of 9% and 39% for predicting no change", "least_change_taken_as_resolved": "26%"}, "mean bond length": {"bar": "missed, with an error in a change of 2.7% among films, against a bar of 2% and 22% for predicting no change", "least_change_taken_as_resolved": "4%"}, "mean coordination number": {"bar": "missed, with an error in a change of 13% (15% among films), against a bar of 10% and 69% for predicting no change", "least_change_taken_as_resolved": "17%"}}}, "caution": "Some of these results are doubtful; see the notes after them.", "atoms_in_the_cell": {"B": 4, "La": 7, "N": 7, "O": 58, "Si": 26}, "density_g_per_cm3": 3.325, "youngs_modulus_gpa": 70.03, "mean_coordination": 4.405, "mean_bond_length_angstrom": 1.883, "formation_energy_ev_per_atom": -2.832, "static_dielectric_constant": 7.591, "refractive_index": 1.679, "tauc_gap_ev": 5.659, "bulk_modulus_gpa": 54.014, "shear_modulus_gpa": 27.272, "electronic_dielectric_constant": 2.774, "hse06_gap_between_levels_at_gamma_ev": 5.008, "failures": [], "structure_from_the_learned_potential": {"cubic_cell_side_angstrom": 11.126, "positions_angstrom": {"B": [[6.074, 7.243, 10.11], [2.426, 8.407, 9.186], [4.254, 4.561, 8.21], [2.008, 1.366, 7.096]], "La": [[3.526, 0.226, 9.086], [4.212, 7.623, 6.358], [5.977, 4.082, 0.258], [9.236, 6.137, 9.74], [0.635, 2.894, 1.215], [9.442, 4.407, 4.808], [4.363, 3.353, 4.167]], "N": [[4.516, 0.933, 0.492], [2.924, 9.222, 5.159], [8.785, 1.582, 8.757], [9.921, 6.663, 5.593], [10.606, 7.413, 8.163], [3.048, 7.109, 1.684], [7.077, 1.898, 11.103]], "O": [[6.395, 4.107, 5.104], [2.166, 2.613, 3.46], [0.917, 11.017, 4.765], [7.898, 10.097, 8.163], [10.389, 10.339, 8.39], [4.15, 10.272, 2.755], [5.086, 7.532, 11.004], [8.084, 8.765, 5.564], [8.878, 10.819, 10.464], [6.88, 7.98, 2.049], [1.422, 6.512, 6.392], [3.463, 9.573, 0.351], [2.965, 5.005, 8.44], [6.861, 5.19, 1.989], [2.557, 7.513, 10.215], [6.42, 8.161, 9.111], [9.859, 2.147, 0.279], [7.163, 3.702, 7.568], [2.24, 1.842, 8.303], [6.608, 10.406, 1.016], [10.807, 2.145, 4.488], [9.674, 3.77, 7.109], [6.773, 6.091, 10.158], [4.945, 1.241, 7.399], [9.39, 11.037, 4.897], [1.366, 9.155, 2.56], [10.856, 0.307, 2.626], [8.92, 6.554, 1.307], [7.294, 6.253, 6.393], [7.995, 6.547, 3.907], [1.696, 4.822, 1.831], [0.462, 8.92, 6.232], [1.979, 3.147, 10.495], [4.305, 4.484, 2.234], [0.194, 7.106, 1.696], [1.496, 6.807, 3.888], [5.337, 8.688, 4.68], [3.401, 8.675, 8.313], [1.321, 9.234, 9.199], [5.06, 5.123, 7.255], [3.612, 5.111, 11.049], [4.674, 0.169, 5.019], [2.017, 11.085, 6.983], [3.332, 5.255, 5.037], [5.471, 9.854, 7.309], [1.955, 2.206, 5.999], [7.4, 10.22, 3.469], [5.912, 10.779, 9.74], [7.082, 0.174, 5.874], [8.987, 9.426, 1.563], [10.233, 4.655, 2.643], [10.647, 5.124, 0.056], [0.128, 10.278, 0.455], [8.529, 3.767, 9.71], [2.121, 0.355, 1.556], [9.991, 8.523, 10.315], [4.551, 3.64, 9.221], [0.819, 4.37, 4.958]], "Si": [[10.894, 8.861, 8.914], [3.575, 7.938, 0.285], [6.111, 0.532, 0.086], [9.015, 11.054, 8.833], [9.749, 9.774, 0.208], [7.952, 10.278, 4.974], [4.256, 9.831, 4.318], [3.135, 5.359, 1.506], [5.536, 0.172, 6.406], [7.609, 6.546, 2.304], [11.117, 7.363, 6.566], [10.393, 5.789, 1.504], [1.794, 5.713, 5.025], [1.212, 2.781, 4.708], [6.529, 4.773, 6.546], [10.693, 0.509, 4.224], [7.423, 9.502, 2.035], [8.604, 2.185, 10.446], [0.858, 10.513, 1.865], [1.545, 7.527, 2.455], [6.426, 9.704, 8.64], [8.342, 7.173, 5.396], [8.61, 3.16, 8.111], [3.669, 10.903, 1.347], [1.61, 9.98, 5.798], [3.009, 4.132, 9.872]]}}, "structure_relaxed_by_dft": {"cubic_cell_side_angstrom": 11.145, "positions_angstrom": {"B": [[6.098, 7.244, 10.124], [2.447, 8.38, 9.189], [4.248, 4.603, 8.185], [1.729, 1.318, 7.295]], "La": [[3.629, 0.126, 8.986], [4.201, 7.631, 6.333], [5.986, 4.13, 0.216], [9.281, 6.141, 9.672], [0.536, 2.923, 1.145], [9.411, 4.425, 4.753], [4.539, 3.533, 4.199]], "N": [[4.493, 0.852, 0.397], [2.941, 9.302, 5.197], [8.752, 1.571, 8.757], [9.942, 6.673, 5.554], [10.592, 7.464, 8.115], [3.028, 7.044, 1.667], [7.036, 1.929, 11.09]], "O": [[6.633, 4.148, 5.21], [2.522, 2.505, 4.267], [0.963, 11.089, 4.715], [7.987, 10.046, 8.163], [10.459, 10.403, 8.426], [4.159, 10.276, 2.735], [5.078, 7.469, 11.003], [8.163, 8.823, 5.552], [8.896, 10.837, 10.468], [6.866, 8.014, 2.042], [1.429, 6.591, 6.393], [3.44, 9.513, 0.355], [2.95, 5.055, 8.389], [6.907, 5.191, 1.997], [2.551, 7.467, 10.208], [6.429, 8.18, 9.142], [9.824, 2.08, 0.281], [7.127, 3.825, 7.772], [2.34, 1.799, 8.37], [6.632, 10.456, 1.019], [10.91, 2.222, 4.235], [9.566, 3.762, 7.041], [6.834, 6.108, 10.161], [5.051, 1.253, 7.372], [9.465, 11.132, 4.854], [1.38, 9.142, 2.543], [10.869, 0.256, 2.564], [8.918, 6.62, 1.319], [7.324, 6.356, 6.464], [7.97, 6.591, 3.925], [1.791, 4.641, 1.994], [0.409, 8.972, 6.15], [1.795, 3.292, 10.415], [4.402, 4.496, 2.169], [0.218, 7.081, 1.666], [1.466, 6.799, 3.882], [5.307, 8.637, 4.638], [3.457, 8.674, 8.351], [1.335, 9.194, 9.174], [5.078, 5.166, 7.241], [3.566, 5.067, 11.056], [4.803, 0.119, 4.99], [1.913, 11.083, 7.044], [3.363, 5.373, 5.065], [5.54, 9.876, 7.299], [0.997, 2.125, 6.465], [7.447, 10.253, 3.468], [6.01, 10.798, 9.721], [7.192, 0.2, 5.888], [8.995, 9.427, 1.538], [10.229, 4.679, 2.609], [10.64, 5.142, 0.047], [0.142, 10.231, 0.418], [8.612, 3.752, 9.744], [2.128, 0.335, 1.549], [9.984, 8.53, 10.284], [4.507, 3.673, 9.201], [0.83, 4.4, 5.045]], "Si": [[10.914, 8.886, 8.899], [3.565, 7.88, 0.271], [6.11, 0.528, 0.053], [9.048, 11.071, 8.835], [9.761, 9.771, 0.183], [8.047, 10.335, 4.957], [4.27, 9.842, 4.306], [3.144, 5.297, 1.514], [5.633, 0.174, 6.382], [7.601, 6.58, 2.314], [11.118, 7.411, 6.521], [10.36, 5.829, 1.484], [1.797, 5.746, 5.049], [1.161, 2.779, 5.017], [6.61, 4.855, 6.647], [10.768, 0.564, 4.146], [7.436, 9.531, 2.03], [8.578, 2.167, 10.455], [0.871, 10.492, 1.828], [1.552, 7.513, 2.449], [6.497, 9.702, 8.629], [8.372, 7.221, 5.402], [8.589, 3.159, 8.138], [3.669, 10.871, 1.309], [1.586, 10.034, 5.785], [2.942, 4.165, 9.824]]}}, "notes_on_the_results": {"known_limit": "Over the 6 cells of amorphous Si₇₁La₂₀B₉ oxynitride with 11% N, 2 of the 20 B atoms have only two neighbours. The learned potential's fast quench often leaves such atoms, so boron's coordination here, and the properties that depend on it, needn't be a real glass's."}, "run_times": ["melt and quench on the learned potential PET-MAD-S 1.6 (with VASP's single points, to correct its pressure), 6 runs (102 atoms): 6,669 to 8,449 s each on 4 vCPUs (AMD EPYC).", "r²SCAN+rVV10 relaxation in VASP, 6 runs (102 atoms): 477 to 2,293 s each on 16 vCPUs (AMD EPYC).", "r²SCAN response to a field in VASP, 4 runs (102 atoms): 1,145 to 2,694 s each on 16 vCPUs (AMD EPYC, Intel Xeon).", "r²SCAN+rVV10 force constants in VASP, 4 runs (102 atoms): 893 to 1,158 s each on 16 vCPUs (AMD EPYC).", "r²SCAN+rVV10 elastic constants in VASP, 6 runs (102 atoms): 1,142 to 1,384 s each on 16 vCPUs (AMD EPYC).", "HSE06 levels in VASP, 4 runs (102 atoms): 236 to 278 s each on 16 vCPUs (AMD EPYC).", "r²SCAN optical spectrum in VASP, 4 runs (102 atoms): 598 to 1,344 s each on 16 vCPUs (AMD EPYC, Intel Xeon).", "r²SCAN response to a field in VASP (again, by damped steps, as the Born charges had missed their sum rule) (102 atoms): 2,436 s on 16 vCPUs (AMD EPYC)."]}